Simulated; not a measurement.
{"formula": "CuHg2InS4", "space_group": "Pmn2_1", "property": "electric field gradients and quadrupole couplings", "method": {"name": "r²SCAN", "program": "dft", "known_error": "These runs use's own PAW data, which differ from the ground state's."}, "notes": ["The gradients are for atoms at rest. Vzz is the tensor's principal value of largest size. A coupling is the size of eQVzz/h, for the isotope's tabulated quadrupole moment Q (Stone, IAEA, INDC(NDS)-0833, 2021). A site's number counts its element's sites in the structure's order.", "Spin–orbit coupling is left out, which can move the gradients at and beside Hg and In. In our tests it moved some heavy elements' by next to nothing, and Bi's in Bi₂Se₃ by over half.", "We haven't compared a gradient at Hg with measurement, so the known error doesn't cover it.", "The remaining notes are on the crystal's structure and ground state.", "r²SCAN puts Cu's and Ag's filled d levels too high, so such a compound's gap is typically 0.6 to 1.1 eV too narrow, and can close."], "caution": "Some of these results are doubtful; see the notes after them.", "values": {"sites": {"Cu": {"Vzz_1e21_V_per_m2": 0.68, "asymmetry": 0.52, "isotope": "63Cu", "quadrupole_coupling_size_MHz": 3.62, "highest_NQR_line_MHz": 1.89}, "Hg": {"Vzz_1e21_V_per_m2": -4.73, "asymmetry": 0.55, "Vzz_axis": "at 44° to its shortest bond (to S)", "isotope": "201Hg", "quadrupole_coupling_size_MHz": 44.3, "highest_NQR_line_MHz": 23.2}, "In": {"Vzz_1e21_V_per_m2": 1.95, "asymmetry": 0.36, "isotope": "115In", "quadrupole_coupling_size_MHz": 36.5, "highest_NQR_line_MHz": 6.02}, "S1": {"Vzz_1e21_V_per_m2": 3.5, "asymmetry": 0.62, "isotope": "33S", "quadrupole_coupling_size_MHz": 5.88, "highest_NQR_line_MHz": 3.13}, "S2": {"Vzz_1e21_V_per_m2": 4.45, "asymmetry": 0.72, "isotope": "33S", "quadrupole_coupling_size_MHz": 7.47, "highest_NQR_line_MHz": 4.05}, "S3": {"Vzz_1e21_V_per_m2": -4.25, "asymmetry": 0.46, "isotope": "33S", "quadrupole_coupling_size_MHz": 7.14, "highest_NQR_line_MHz": 3.69}}}, "structure": {"cell": {"a": 8.021, "b": 7.059, "c": 6.649}, "sites": [["Cu", "2a", 0, 0.162, 0], ["Hg", "4b", 0.249, 0.3319, 0.4945], ["In", "2a", 0, 0.8377, 0.4981], ["S", "2a", 0, 0.1578, 0.6539], ["S", "2a", 0, 0.8601, 0.1242], ["S", "4b", 0.2359, 0.3201, 0.1073]], "relaxed_in": "r²SCAN", "starting_structure": "a calculated one from the Alexandria database"}, "ground_state": {"method": "r²SCAN", "program": "dft", "energy_above_hull_meV_per_atom": 15, "magnetic_order": "none"}, "notes_on_the_results": {"notes": ["At Cu, In, S1, S2 and S3, a coarser mesh of k-points may change the gradient by up to a quarter, or by 0.04 × 10²¹ V/m² where it is small."]}, "run_times": {"this_property": ["r²SCAN single point with electric field gradients (16 atoms, 504 k-points): 1.9 min on 4 vCPUs (Intel Xeon).", "r²SCAN single point with electric field gradients on a coarser k-mesh as a check (16 atoms, 240 k-points): 2.2 min on 4 vCPUs (Intel Xeon).", "Together these used 16 vCPU-minutes."]}}